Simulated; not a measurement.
{"formula": "GaAl4Sb5", "space_group": "Imm2", "property": "large polarons", "method": {"name": "r²SCAN+rVV10, by Fröhlich's model and Feynman's solution of it, from the band masses, the Born charges and the vibrations at Γ, with the response to a field in r²SCAN", "program": "dft", "known_error": "In our tests on six simple semiconductors and halides, the electrons' coupling lay within 20% of the value that follows from measurements in five (listed by Devreese, arXiv:cond-mat/0004497) and was half of it in CuCl (whose measured phonon we took from memory), and holes, edges of d or f bands and compounds of Pb, Bi or Po weren't tested."}, "notes": ["Spin–orbit coupling is left out. Where an edge is made of the levels of Sb, other than s levels, it can change that carrier's mass severalfold, and the other values change with the mass.", "Masses are in electron masses, at the polar phonons' energy from each band edge, and α is the Fröhlich coupling. The model leaves out short-range forces, which can trap a carrier whatever its α.", "Here k is in the reciprocal vectors of the cell that is given.", "The remaining notes are on the crystal's structure and ground state.", "The gap in r²SCAN+rVV10 is typically 20 to 30% too narrow, by our tests.", "With spin–orbit coupling a gap in r²SCAN+rVV10 is usually too narrow, so it needn't be nearer the real one than the gap without."], "caution": "Some of these results are doubtful; see the notes after them.", "values": {"electron_frohlich_coupling": null, "electron_polaron_binding_meV": null, "electron_polaron_mass_m_e": null, "hole_frohlich_coupling": 0.123, "hole_polaron_binding_meV": 4.6, "hole_polaron_mass_m_e": 0.36, "mean_longitudinal_polar_phonon_meV": 37}, "structure": {"cell": {"a": 4.352, "b": 21.729, "c": 6.143}, "sites": [["Ga", "2a", 0, 0, 0], ["Al", "4d", 0, 0.1996, 0.0008], ["Al", "4d", 0, 0.4004, 0.0003], ["Sb", "2b", 0, 0.5, 0.7474], ["Sb", "4d", 0, 0.0994, 0.7504], ["Sb", "4d", 0, 0.3, 0.7509]], "relaxed_in": "r²SCAN+rVV10", "starting_structure": "a calculated one from the Materials Project"}, "ground_state": {"method": "r²SCAN+rVV10", "program": "dft", "energy_above_hull_meV_per_atom": 2, "magnetic_order": "none"}, "notes_on_the_results": {"notes": ["ε∞ is 10.94 and ε₀ is 12.2, and 1/ε∞ − 1/ε₀, as a mean over directions, is 0.00962. The longitudinal polar modes that screen most lie between 26 and 41 meV.", "Electrons, at a point near k = (0, 0, 0.4): the conductivity mass is 0.19, and α uses ⟨√m⟩² = 0.19. Summed over the polar modes, α is 0.08, and with a mean phonon of 37 meV the length √(ħ/2mω) is 23.4 Å. The polaron is bound by 3.0 meV, and its mass is 0.19. By direction and band, the masses run from about 0.11 to 0.36 or more, so one mass stands for them only roughly. None of these numbers for the electrons counts as a value, since in r²SCAN+rVV10 another valley at a point near k = (0.41, 0, 0), or a flat stretch of the band, lies within 0.05 eV of their edge, and the model leaves that out.", "Holes, at Γ: the conductivity mass is 0.35, and α uses ⟨√m⟩² = 0.44, over 3 bands. Summed over the polar modes, α is 0.12, and with a mean phonon of 37 meV the length √(ħ/2mω) is 15.4 Å. The polaron is bound by 4.6 meV, and its mass is 0.36. By direction and band, the masses run from about 0.073 to 2.5 or more, so one mass stands for them only roughly.", "Each band within 0.12 eV of an edge is calculated out to 0.4 Å⁻¹ from it, and interpolated smoothly between the calculated directions. The conductivity mass is from the carriers' mean squared speed in those bands, by Boltzmann's weights. Their kT is set to two fifths of the phonons' energy, so that a parabolic band's current would be carried at that energy.", "For the coupling and the range of masses, a band is taken as a parabola in each direction, which understates α and the polaron's mass where it flattens further out. Where it doesn't reach the phonons' energy, the parabola is fitted where it comes nearest to that, and is rough. In the coupling, a split-off band counts by its Boltzmann factor at 300 K, or is left out if it's over 0.04 eV away and flat in some direction. A polaron's mass is the conductivity mass times the factor that Feynman's whole solution gives for the ellipsoid that best fits its band.", "With so narrow a calculated gap, ε∞ and a light band's mass can be far off, and the polarons' values with them."]}, "run_times": {"this_property": ["r²SCAN+rVV10 finite-difference Γ-point phonons with their ground state (10 atoms, 64 k-points): 8.6 min on 16 vCPUs (Intel Xeon).", "r²SCAN DFPT permittivity and Born charges with their ground state (10 atoms, 64 k-points, 1,568-point k-mesh for the field's response in a reduced basis): 4.2 min on one H100 GPU.", "r²SCAN+rVV10 single point with band energies, 2 runs (10 atoms, 36 k-points): 12 s (bands at 105 k-points) and 14 s (bands at 56 k-points) on 16 vCPUs (AMD EPYC).", "r²SCAN+rVV10 single point with band energies, 4 runs (10 atoms, 36 k-points): from 22 s (bands at 18 k-points) to 87 s (bands at 169 k-points) on 4 vCPUs, summing to 3.0 min.", "Together these used 2.6 vCPU-hours and 4.2 min of an H100."]}}